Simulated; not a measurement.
{"formula": "Mg8CuGa2", "space_group": "C2/m", "property": "Bader charges", "method": {"name": "r²SCAN, with Bader's analysis of the density", "program": "our DFT code", "known_error": "In our tests on over 100 crystals, our DFT code's and VASP's mean charges of an element differed by 0.01 e in the median, and by about 0.3 e at most, in perchlorates, where our DFT code's match a calculation with all the electrons."}, "notes": ["Sites are numbered by element in the order of the structure's list, and are given only where an element's atoms differ by 0.05 e or more.", "A Bader charge is not an oxidation state: in a salt it's usually smaller, and in an alloy it also counts how the atoms share the space.", "Our own script averages the atoms' charges, and gives any maximum of the density on a bond between two like atoms of a non-metal or metalloid to those atoms.", "Electrons between the atoms, as in an electride, count as an atom's unless the density has a maximum there."], "structure": {"cell": {"a": 15.579, "b": 4.573, "c": 6.604, "beta": 112.73}, "sites": [["Mg", "4i", 0.0968, 0, 0.4346], ["Mg", "4i", 0.1608, 0, 0.9345], ["Mg", "4i", 0.3092, 0, 0.7285], ["Mg", "4i", 0.4786, 0, 0.2096], ["Cu", "2a", 0, 0, 0], ["Ga", "4i", 0.3212, 0, 0.3193]], "relaxed_in": "r²SCAN", "starting_structure": "a calculated one from the Alexandria database"}, "values": {"mean_charges_e": {"Mg": 1.36, "Cu": -4.01, "Ga": -3.44}, "charges_of_unlike_sites_e": {"Mg1": 1.32, "Mg2": 1.41, "Mg3": 1.35, "Mg4": 1.36}, "mean_basin_volumes_Å3": {"Mg": 8.6, "Cu": 50.1, "Ga": 48.9}}, "ground_state": {"method": "r²SCAN", "program": "our DFT code", "energy_above_hull_meV_per_atom": 45, "magnetic_order": "none"}, "run_times": {"this_property": ["Our DFT code, r²SCAN single point with Bader charges (11 atoms, 432 k-points): 16 s on 16 vCPUs (AMD EPYC)."]}}